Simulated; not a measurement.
{"what": "Decomposition of Al(CH2CHCH2)Cl2 in the gas", "formula": "AlC3H5Cl2", "abbreviations": {"CH2CHCH2": "allyl"}, "about": "The first step by which one uncharged molecule falls into two, in the gas, which competes with atomic layer deposition. Routes of several steps, chains of radicals, reactions between molecules and those on surfaces weren't searched, and any of them can be far faster. The molecule is a precursor, a co-reactant or a possible by-product of a cycle that deposits a conductor, and may never have been made. Formulas show which atoms are joined, and no multiple bonds.", "method": {"program": "The DFT code, in Gaussian basis sets, with all electrons and scalar relativity (X2C), but for the values that are marked as in plane waves.", "search": "The learned potential OrbMol-v2 searched each species' shapes, conformers and spins. It also ranked the breaking of every bond outside a ring, and the usual eliminations, in which an atom or group moves through a ring of up to six to another that then leaves. It sought the saddles of up to six with low products. DFT followed the loss of each ligand from a metal, and what the potential found likeliest of the rest. Retro-ene steps, those that break two bonds of a ring, and most within one alkyl group weren't searched.", "structures": "The lowest few forms of each low spin, and the saddles, were relaxed in PBE0-D3(BJ), which also gave the harmonic vibrations. That used x2c-TZVPPall on C and H, and the energies' basis on other atoms.", "energies": "Single points on those structures, each with a search for lower electronic states, in x2c-TZVPPall (quadruple zeta from K on) with added diffuse functions, and with no counterpoise correction. Open shells are unrestricted, and so is a singlet where that lowers it. Each species has the spin that is lowest in ωB97M-V, which is the main method, and a saddle has the molecule's. ωB97M(2) is a double hybrid, which can fail badly for a partly filled d shell.", "CCSD(T)": "On restricted Hartree–Fock orbitals, in x2c-TZVPPall, plus MP2's change on going to x2c-QZVPPall with added diffuse functions. Hf to Hg instead have cc-pwCVTZ-PP and cc-pwCVQZ-PP, with core potentials. The valence is correlated, with any shells just under it. It isn't extrapolated to a complete basis.", "plane_waves": "Four functionals that are used on metals' surfaces are shown for comparison, and enter no rate. They are PAW single points on the same structures and spins, with 10 Å or more between periodic images, and cutoffs centred on 510 or 570 eV. RPBE has no dispersion, and optB88-vdW is close kin to rev-vdW-DF2, so their agreement shows little.", "thermal_terms": "An ideal gas of rigid rotors with unscaled harmonic vibrations, in one conformer. The entropy of modes under about 100 cm⁻¹ is damped by Grimme's formula. All the methods share these terms, and the spin–orbit shift.", "charges_and_bond_orders": "Intrinsic charges come from the DFT code's own form of intrinsic atomic orbitals, and bond orders are Wiberg–Mayer indices in similar orbitals.", "rates": "A channel with a saddle has transition-state theory's rate, with no tunnelling. One without is a rough ceiling, as no path was calculated: the equilibrium constant, times the rate at which its products would rejoin at every collision of hard spheres 5 Å across. That ceiling and kT/h cap every channel. A barrier to rejoining, a change of spin or the need to line up can make the real rate lower by powers of ten. Each is then slowed to 100 Pa of N2 by Lindemann and Hinshelwood's formula, with strong collisions and harmonic states. They're forward rates alone, and an error of 10 kJ/mol changes one 8-fold at 300 °C. The shared entropies' error can be tenfold too, and isn't in the spread."}, "check_against_measurements": "A check on 9 measured activation energies (of β-hydride elimination from alkyls of B, Al and Ga, and of the decay of SiH4, Si2H6 and GeH4) missed its marks, as only 5 gave a saddle in PBE0. With ωB97M-V added for such saddles, 9 of the same cases give one, and ωB97M-V is off by a mean of 10 kJ/mol (6.3%), and most on Si2H6, whose saddle lies under its products. Its changes between like molecules are 83% off, and too few are clear for a verdict. On 36 measured main-group bond enthalpies (nearly all to H, halogens or alkyls, and none of them to Ga or In), ωB97M-V is off by a mean of 10 kJ/mol (3.1%), and passes the marks that were set beforehand. Those had too few cases like this molecule's fastest channel to check it. Against 5 measured rates of silanes' and aluminium alkyls' eliminations at high pressure, the rates were off by a mean factor of 18.1 in ωB97M-V, 19.8 in PBE0-D3(BJ) and 86.0 in r²SCAN-D4. As free-energy barriers, in ωB97M-V, 8 differences between them of over 0.2 eV (0.68 on average) were 29% off, and 100% had the right sign. So ωB97M-V missed our pass mark (tenfold, with differences under 50% off and 85% right in sign). No transition metal's rate was checked, nor the slowing at low pressure.", "searched": {"starts_of_the_molecule": 36, "channels_ranked_by_the_learned_potential": 9, "saddles_sought": 3, "saddles_that_it_found": 3}, "doubts": ["Some of these results are doubtful; see the notes after them."], "channels": [{"reaction": "Al(CH2CHCH2)Cl2 → AlHCl2 + CH2CCH2", "how": "H moves from C to Al, in a form in which a ligand has partly or wholly let go of the metal", "products_less_the_molecule": {"enthalpy_at_298_K_kJ_per_mol": {"ωB97M-V": 166.4, "PBE0-D3(BJ)": 179.9, "r²SCAN-D4": 171.5, "ωB97M(2)": 169.0, "CCSD(T)": 165.2}, "agreement": "They agree on its sign, and span 15 kJ/mol, or 9% of ωB97M-V's.", "the_same_in_plane_waves": {"rev-vdW-DF2": 151.9, "r²SCAN+rVV10": 173.9, "optB88-vdW": 150.0, "RPBE": 129.2}, "PBE0-D3(BJ)_entropy_at_298_K_and_1_bar_J_per_mol_K": 149}, "saddle": {"notes": "It's the lowest of 16 tries with the learned potential, refined in PBE0-D3(BJ). It was followed downhill to both sides in PBE0-D3(BJ). At the saddle these bonds of the molecule are already open: Al–C (3.36 Å). So it may join an isomer of the molecule to a complex of the products. The opening's own barrier wasn't calculated, which makes the rate a ceiling for this route, and another molecule's saddle may be of another kind.", "over_the_molecule": {"enthalpy_at_298_K_kJ_per_mol": {"ωB97M-V": 189.5, "PBE0-D3(BJ)": 185.4, "r²SCAN-D4": 175.1, "ωB97M(2)": 195.1, "CCSD(T)": 194.2}, "agreement": "They agree on its sign, and span 20 kJ/mol, or 11% of ωB97M-V's.", "the_same_in_plane_waves": {"rev-vdW-DF2": 166.4, "r²SCAN+rVV10": 174.9, "optB88-vdW": 166.5, "RPBE": 166.3}, "PBE0-D3(BJ)_entropy_at_298_K_and_1_bar_J_per_mol_K": -12}, "in_PBE0-D3(BJ)": {"imaginary_wavenumber_cm⁻¹": 644, "breaking": [{"bond": "C–H", "length_Å": 1.778, "PBE0_order": 0.23}, {"bond": "Al–C", "length_Å": 2.098, "PBE0_order": 0.4}], "forming": [{"bond": "Al–H", "length_Å": 1.634, "PBE0_order": 0.53}], "atoms_Å": "Al 0.000 0.000 0.000; C -0.360 0.110 -3.341; H -0.212 -0.463 -4.253; H -0.769 1.105 -3.405; C -0.022 -0.468 -2.222; H -0.502 0.936 -1.242; C 0.460 -1.471 -1.424; H -0.184 -2.320 -1.217; H 1.534 -1.625 -1.382; Cl 1.768 0.725 0.873; Cl -1.600 -0.645 1.199"}}, "ceiling_on_the_forward_rate_at_300_°C": {"log10_per_s_in_100_Pa_of_N2": {"ωB97M-V": -4.8, "PBE0-D3(BJ)": -4.4, "r²SCAN-D4": -3.5, "ωB97M(2)": -5.3, "CCSD(T)": -5.2}, "in_ωB97M-V": {"at_high_pressure": {"log10_per_s": -4.8, "Arrhenius_energy_kJ_per_mol": 195, "log10_of_the_prefactor_per_s": 13.1}, "log10_of_the_share_of_10_Pa_of_this_reactant_that_this_step_alone_would_split_at_equilibrium": -1.6}}}, {"reaction": "Al(CH2CHCH2)Cl2 → AlCl2 + CH2CHCH2", "how": "a ligand leaves the metal", "products_less_the_molecule": {"enthalpy_at_298_K_kJ_per_mol": {"ωB97M-V": 287.2, "PBE0-D3(BJ)": 264.8, "r²SCAN-D4": 251.0, "ωB97M(2)": 282.8, "CCSD(T)": 277.9}, "agreement": "They agree on its sign, and span 36 kJ/mol, or 13% of ωB97M-V's.", "the_same_in_plane_waves": {"rev-vdW-DF2": 251.2, "r²SCAN+rVV10": 252.0, "optB88-vdW": 249.6, "RPBE": 221.6}, "PBE0-D3(BJ)_entropy_at_298_K_and_1_bar_J_per_mol_K": 165}, "ceiling_on_the_forward_rate_at_300_°C": {"log10_per_s_in_100_Pa_of_N2": {"ωB97M-V": -7.6, "PBE0-D3(BJ)": -5.5, "r²SCAN-D4": -4.3, "ωB97M(2)": -7.2, "CCSD(T)": -6.7}, "in_ωB97M-V": {"at_high_pressure": {"log10_per_s": -7.6, "Arrhenius_energy_kJ_per_mol": 287, "log10_of_the_prefactor_per_s": 18.6}, "log10_of_the_share_of_10_Pa_of_this_reactant_that_this_step_alone_would_split_at_equilibrium": -6.7}}}, {"reaction": "Al(CH2CHCH2)Cl2 → Al(CH2CHCH)Cl + HCl", "how": "H moves from C to Cl through a ring of 4 atoms, and the bond between that Cl and Al breaks", "products_less_the_molecule": {"enthalpy_at_298_K_kJ_per_mol": {"ωB97M-V": 239.2, "PBE0-D3(BJ)": 243.0, "r²SCAN-D4": 249.6, "ωB97M(2)": 236.6, "CCSD(T)": 237.9}, "agreement": "They agree on its sign, and span 13 kJ/mol, or 5% of ωB97M-V's.", "the_same_in_plane_waves": {"rev-vdW-DF2": 231.0, "r²SCAN+rVV10": 252.1, "optB88-vdW": 236.1, "RPBE": 212.2}, "PBE0-D3(BJ)_entropy_at_298_K_and_1_bar_J_per_mol_K": 128}, "saddle": {"notes": "It's the lowest of 16 tries with the learned potential, refined in PBE0-D3(BJ). It was followed downhill to both sides in PBE0-D3(BJ). In ωB97M-V's enthalpy it lies below the separate products.", "over_the_molecule": {"enthalpy_at_298_K_kJ_per_mol": {"ωB97M-V": 223.2, "PBE0-D3(BJ)": 215.2, "r²SCAN-D4": 218.7, "ωB97M(2)": 224.0, "CCSD(T)": 225.2}, "agreement": "They agree on its sign, and span 10 kJ/mol, or 4% of ωB97M-V's.", "the_same_in_plane_waves": {"rev-vdW-DF2": 205.2, "r²SCAN+rVV10": 218.8, "optB88-vdW": 211.0, "RPBE": 206.4}, "PBE0-D3(BJ)_entropy_at_298_K_and_1_bar_J_per_mol_K": -11}, "in_PBE0-D3(BJ)": {"imaginary_wavenumber_cm⁻¹": 266, "breaking": [{"bond": "C–H", "length_Å": 1.825, "PBE0_order": 0.13}, {"bond": "Al–Cl", "length_Å": 2.535, "PBE0_order": 0.32}], "forming": [{"bond": "Cl–H", "length_Å": 1.372, "PBE0_order": 0.71}], "atoms_Å": "Al 0.000 0.000 0.000; C 0.654 -0.640 -1.733; H 1.496 -1.468 -0.342; H 1.367 -0.598 -2.549; C -0.471 -1.390 -1.791; H -0.733 -2.039 -2.631; C -1.381 -1.261 -0.589; H -2.346 -0.825 -0.861; H -1.578 -2.209 -0.085; Cl 0.129 1.755 1.137; Cl 1.692 -1.595 1.010"}}, "forward_rate_at_300_°C": {"log10_per_s_in_100_Pa_of_N2": {"ωB97M-V": -7.8, "PBE0-D3(BJ)": -7.0, "r²SCAN-D4": -7.3, "ωB97M(2)": -7.8, "CCSD(T)": -7.9}, "in_ωB97M-V": {"at_high_pressure": {"log10_per_s": -7.8, "Arrhenius_energy_kJ_per_mol": 229, "log10_of_the_prefactor_per_s": 13.1}, "log10_of_the_share_of_10_Pa_of_this_reactant_that_this_step_alone_would_split_at_equilibrium": -5.5}}}, {"reaction": "Al(CH2CHCH2)Cl2 → Al(CH2CHCH2)Cl + Cl", "how": "a ligand leaves the metal", "products_less_the_molecule": {"enthalpy_at_298_K_kJ_per_mol": {"ωB97M-V": 490.7, "PBE0-D3(BJ)": 463.9, "r²SCAN-D4": 461.3, "ωB97M(2)": 483.5, "CCSD(T)": 480.1}, "agreement": "They agree on its sign, and span 29 kJ/mol, or 6% of ωB97M-V's.", "the_same_in_plane_waves": {"rev-vdW-DF2": 456.2, "r²SCAN+rVV10": 460.9, "optB88-vdW": 456.6, "RPBE": 433.2}, "spin–orbit_shift_within_those_kJ_per_mol (only degenerate radicals' and atoms' first-order lowering)": -3.7, "PBE0-D3(BJ)_entropy_at_298_K_and_1_bar_J_per_mol_K": 121}, "ceiling_on_the_forward_rate_at_300_°C": {"log10_per_s_in_100_Pa_of_N2": {"ωB97M-V": -28.4, "PBE0-D3(BJ)": -25.9, "r²SCAN-D4": -25.7, "ωB97M(2)": -27.7, "CCSD(T)": -27.4}, "in_ωB97M-V": {"at_high_pressure": {"log10_per_s": -28.4, "Arrhenius_energy_kJ_per_mol": 492, "log10_of_the_prefactor_per_s": 16.5}, "log10_of_the_share_of_10_Pa_of_this_reactant_that_this_step_alone_would_split_at_equilibrium": -17.1}}}], "these_channels_together": {"conditions": "10 Pa of the vapour in 100 Pa of N2. In ωB97M-V at 300 °C the fastest is Al(CH2CHCH2)Cl2 → AlHCl2 + CH2CCH2, which has only a ceiling. It's for single molecules, with no oligomer counted.", "fastest_of_them_at_300_°C": "the same in every method", "log10_of_the_ceiling_on_the_forward_rate_per_s": {"100 °C": {"ωB97M-V": -14.2, "PBE0-D3(BJ)": -13.7, "r²SCAN-D4": -12.2, "ωB97M(2)": -15.0, "CCSD(T)": -14.9}, "200 °C": {"ωB97M-V": -8.5, "PBE0-D3(BJ)": -8.1, "r²SCAN-D4": -6.9, "ωB97M(2)": -9.1, "CCSD(T)": -9.0}, "300 °C": {"ωB97M-V": -4.8, "PBE0-D3(BJ)": -4.4, "r²SCAN-D4": -3.4, "ωB97M(2)": -5.3, "CCSD(T)": -5.2}, "400 °C": {"ωB97M-V": -2.1, "PBE0-D3(BJ)": -1.6, "r²SCAN-D4": -0.7, "ωB97M(2)": -2.5, "CCSD(T)": -2.4}}, "spread_across_methods_in_powers_of_ten": {"100 °C": 2.8, "200 °C": 2.2, "300 °C": 1.9, "400 °C": 1.7}, "°C_at_which_the_ceiling_on_the_forward_rate_reaches_0.01_per_s": {"ωB97M-V": 405, "PBE0-D3(BJ)": 385, "r²SCAN-D4": 350, "ωB97M(2)": 420, "CCSD(T)": 415}, "°C_at_which_Al(CH2CHCH2)Cl2 → AlHCl2 + CH2CCH2_alone_would_split_1%_of_10_Pa_of_its_reactant_at_equilibrium": {"ωB97M-V": 270, "PBE0-D3(BJ)": 315, "r²SCAN-D4": 285, "ωB97M(2)": 280, "CCSD(T)": 265}}, "species": [{"species": "Al(CH2CHCH2)Cl2", "spin_in_ωB97M-V": "singlet", "in_PBE0-D3(BJ)": {"ligands": [{"ligand": "CH2CHCH2", "count": 1, "distances_Å": {"Al–C": [1.942]}, "summed_bond_order": 0.69, "intrinsic_charge_e": -0.32}, {"ligand": "Cl", "count": 2, "distances_Å": {"Al–Cl": [2.092]}, "summed_bond_order": 0.93, "intrinsic_charge_e": -0.37}], "centre's_charge_e": {"intrinsic": 1.06, "Bader": 2.37}, "dipole_moment_D": 2.62, "highest_filled_level_eV": -7.35, "orbital_gap_eV": 6.17, "zero_point_energy_kJ_per_mol": 192.4, "entropy_at_298_K_J_per_mol_K": 382, "atoms_Å": "Al 0.000 0.000 0.000; C -0.466 -0.198 -1.875; H 0.428 -0.191 -2.496; H -1.259 0.408 -2.300; C -0.899 -1.560 -1.464; H -1.967 -1.707 -1.326; C -0.076 -2.545 -1.064; H -0.469 -3.470 -0.664; H 1.002 -2.468 -1.167; Cl 2.000 -0.094 0.608; Cl -1.454 0.390 1.452"}}, {"species": "AlCl2", "spin_in_ωB97M-V": "doublet", "in_PBE0-D3(BJ)": {"ligands": [{"ligand": "Cl", "count": 2, "distances_Å": {"Al–Cl": [2.101]}, "summed_bond_order": 1.0, "intrinsic_charge_e": -0.36}], "centre's_charge_e": {"intrinsic": 0.72, "Bader": 1.63}, "atoms_Å": "Al 0.000 0.000 0.000; Cl 0.982 0.994 1.569; Cl 0.280 -2.070 -0.223"}}, {"species": "CH2CHCH2", "spin_in_ωB97M-V": "doublet", "in_PBE0-D3(BJ)": {"bond_lengths_Å": {"C–H": [1.08, 1.09], "C–C": [1.38]}, "atoms_Å": "C 0.000 0.000 0.000; H -0.491 -0.915 0.302; H 0.839 0.341 0.595; C -0.421 0.713 -1.101; H -1.267 0.323 -1.661; C 0.154 1.884 -1.545; H -0.220 2.401 -2.418; H 1.000 2.319 -1.027"}}, {"species": "Al(CH2CHCH2)Cl", "spin_in_ωB97M-V": "doublet", "in_PBE0-D3(BJ)": {"ligands": [{"ligand": "CH2CHCH2", "count": 1, "distances_Å": {"Al–C": [2.119, 2.12, 2.128]}, "summed_bond_order": 1.31, "intrinsic_charge_e": -0.35}, {"ligand": "Cl", "count": 1, "distances_Å": {"Al–Cl": [2.126]}, "summed_bond_order": 0.94, "intrinsic_charge_e": -0.39}], "centre's_charge_e": {"intrinsic": 0.74, "Bader": 1.72}, "atoms_Å": "Al 0.000 0.000 0.000; C 0.057 -0.226 -2.107; H -1.007 -0.282 -2.330; H 0.674 -0.947 -2.625; C 0.608 1.029 -1.760; H 1.689 1.132 -1.824; C -0.075 1.919 -0.898; H 0.445 2.789 -0.521; H -1.149 2.040 -1.023; Cl 1.701 -0.550 1.151"}}, {"species": "Cl", "spin_in_ωB97M-V": "doublet"}, {"species": "AlHCl2", "spin_in_ωB97M-V": "singlet", "in_PBE0-D3(BJ)": {"ligands": [{"ligand": "Cl", "count": 2, "distances_Å": {"Al–Cl": [2.081]}, "summed_bond_order": 0.97, "intrinsic_charge_e": -0.36}, {"ligand": "H", "count": 1, "distances_Å": {"Al–H": [1.561]}, "summed_bond_order": 0.88, "intrinsic_charge_e": -0.23}], "centre's_charge_e": {"intrinsic": 0.96, "Bader": 2.33}, "atoms_Å": "Al 0.000 0.000 0.000; Cl 1.600 0.679 -1.145; Cl 0.069 -1.948 0.728; H -1.218 0.928 0.305"}}, {"species": "CH2CCH2", "spin_in_ωB97M-V": "singlet", "in_PBE0-D3(BJ)": {"bond_lengths_Å": {"C–H": [1.08], "C–C": [1.3]}, "atoms_Å": "C 0.000 0.000 0.000; H -0.101 0.753 0.773; H -0.840 -0.154 -0.668; C 1.090 -0.696 -0.121; C 2.181 -1.391 -0.241; H 2.994 -1.053 -0.872; H 2.307 -2.331 0.285"}}, {"species": "Al(CH2CHCH)Cl", "spin_in_ωB97M-V": "singlet", "in_PBE0-D3(BJ)": {"ligands": [{"ligand": "CH2CHCH", "count": 1, "distances_Å": {"Al–C": [1.901, 1.952]}, "summed_bond_order": 1.59, "intrinsic_charge_e": -0.7}, {"ligand": "Cl", "count": 1, "distances_Å": {"Al–Cl": [2.095]}, "summed_bond_order": 0.97, "intrinsic_charge_e": -0.36}], "centre's_charge_e": {"intrinsic": 1.06, "Bader": 2.29}, "atoms_Å": "Al 0.000 0.000 0.000; C -1.015 -1.520 -0.524; H -1.526 -2.442 -0.281; C -0.931 -1.022 -1.775; H -1.371 -1.506 -2.651; C -0.172 0.288 -1.923; H -0.794 1.102 -2.300; H 0.703 0.207 -2.571; Cl 0.849 0.877 1.703"}}, {"species": "HCl", "spin_in_ωB97M-V": "singlet", "in_PBE0-D3(BJ)": {"bond_lengths_Å": {"Cl–H": [1.28]}, "atoms_Å": "Cl 0.000 0.000 0.000; H -1.251 0.157 -0.211"}}], "relaxed_again_in_plane_waves": {"method": "From the same search, relaxed in rev-vdW-DF2 with the spin held, and with vibrations by finite differences. Its entropy is harmonic, at 1 bar, with softer modes raised to 50 cm⁻¹.", "species": [{"species": "Al(CH2CHCH2)Cl2", "in_rev-vdW-DF2": {"spin": "singlet", "entropy_at_298_K_J_per_mol_K": 393, "wavenumbers_cm⁻¹_(imaginary_as_negative)": "29 51 126 146 172 211 394 409 558 603 688 724 884 906 968 999 1016 1164 1289 1388 1411 1608 2984 3035 3047 3059 3140"}}]}, "notes_on_the_results": {"doubts": ["The DFT code warned of CH2CHCH2 in CCSD(T) (reference not lowest), so that method's value is less sure."]}, "run_times": ["search over shapes, conformers and spins, with the learned potential OrbMol-v2, 8 runs (2 to 11 atoms): 6 to 84 s each on 4 vCPUs (AMD EPYC, Intel Xeon).", "rev-vdW-DF2 relaxations and vibrations in plane waves, in the DFT code (11 atoms): 939 s on 8 vCPUs (AMD EPYC).", "single points in four functionals in plane waves, in the DFT code, 12 runs (1 to 11 atoms): 42 to 276 s each on 8 vCPUs (AMD EPYC).", "PBE0-D3(BJ) relaxations and vibrations, in the DFT code, 9 runs (1 to 11 atoms): 5 to 152 s each on 4 vCPUs (AMD EPYC).", "single points in four functionals, with PBE0's charges and bond orders, in the DFT code, 11 runs (1 to 11 atoms): 4 to 89 s each on 4 vCPUs (AMD EPYC).", "survey of the ways to fall apart, with the learned potential OrbMol-v2 (11 atoms): 35 s on 4 vCPUs (AMD EPYC).", "CCSD(T) in a triple-zeta basis, and MP2 in a quadruple-zeta one, in the DFT code, 3 runs (11 atoms): 24 to 41 s each on 16 vCPUs (AMD EPYC).", "CCSD(T) in a triple-zeta basis, and MP2 in a quadruple-zeta one, in the DFT code, 5 runs (1 to 7 atoms): 3 to 10 s each on 4 vCPUs (AMD EPYC).", "CCSD(T) in a triple-zeta basis, and MP2 in a quadruple-zeta one, in the DFT code, 4 runs (8 to 10 atoms): 17 to 146 s each on 8 vCPUs (AMD EPYC).", "search for a saddle point, with the learned potential OrbMol-v2, 3 runs (11 atoms): 91 to 109 s each on 4 vCPUs (AMD EPYC, Intel Xeon).", "PBE0-D3(BJ) saddle search and vibrations, in the DFT code, 2 runs (11 atoms): 230 to 244 s each on 4 vCPUs (AMD EPYC)."]}